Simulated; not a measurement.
{"formula": "Y2HgI6", "space_group": "P-31m", "property": "spin–orbit splittings at the band edges", "method": {"name": "r²SCAN with spin–orbit coupling", "program": "dft", "known_error": "In our tests on 11 semiconductors with no atom heavier than tellurium, r²SCAN's split-off energies were typically 5% under the measured ones (in Carrier and Wei, arXiv:cond-mat/0403409), while its gaps are usually too narrow, and its spin splittings have had only one test against measurement (Sakano et al., arXiv:1205.3005)."}, "notes": ["The bands, and so the gap, were made self-consistent with spin–orbit coupling, with no atom moved.", "The crystal has an inversion, which with time reversal keeps every level twofold, so no band's spins are split.", "The remaining notes are on the crystal's structure and ground state.", "The gap of a halide in r²SCAN+rVV10 is typically 25 to 35% too narrow, by our tests."], "caution": "The crystal's structure or ground state is in some doubt; see the notes after the results.", "values": {"r²SCAN_gap_without_the_coupling_eV": 2.16, "r²SCAN_gap_with_the_coupling_eV": 2.12, "valence_top_at": "A", "conduction_bottom_at": "L", "valence_spin_splitting_meV": 0, "valence_spin_splitting_coefficient_α_eV_Å": 0, "conduction_spin_splitting_meV": 0, "conduction_spin_splitting_coefficient_α_eV_Å": 0}, "structure": {"cell": {"a": 7.587, "c": 8.603}, "sites": [["Y", "2c", "1/3", "2/3", 0], ["Hg", "1b", 0, 0, 0.5], ["I", "6k", 0.3539, 0, 0.2059]], "relaxed_in": "r²SCAN+rVV10", "starting_structure": "a calculated one from the Alexandria database"}, "ground_state": {"method": "r²SCAN+rVV10", "program": "dft", "energy_above_hull_meV_per_atom": 86, "magnetic_order": "none"}, "notes_on_the_results": {"notes": ["Without the coupling, neither edge is a threefold level that lies clear of the other bands, so no split-off energy is given.", "The remaining notes are on the crystal's structure and ground state.", "The crystal's strongest bonds, judged by their lengths, formed layers before its relaxation, and now form a three-dimensional network."]}, "run_times": {"this_property": ["r²SCAN single point, 2 runs (9 atoms): 10 s (3×3×3 k-mesh) and 18 s (5×5×5 k-mesh) on 4 vCPUs (Intel Xeon).", "r²SCAN single point with band energies, 2 runs (9 atoms, 3×3×3 k-mesh): 20 s (bands at 27 k-points) and 36 s (bands at 40 k-points) on 4 vCPUs (Intel Xeon).", "r²SCAN+SOC single point with band energies (9 atoms, 3×3×3 k-mesh, with a search for the band edges over many further k-points): 10 s on 16 vCPUs (Intel Xeon).", "Together these used 8.3 vCPU-minutes."]}}